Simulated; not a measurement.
{"formula": "Ga3AlP4", "space_group": "P-43m", "property": "a dopant's or impurity's charge states, levels and formation energy", "of": {"defect": "interstitial K"}, "series": ["Guests between the atoms in Ga3AlP4 (P-43m)", "K between the atoms in different crystals"], "results": {"r²SCAN": {"method": {"name": "r²SCAN supercell at one k-point, searched from several starting structures in PBEsol, corrected for its size, and set against HSE06's band edges, with the energies of the states that are stable or nearly so from a larger supercell of 96 atoms", "program": "VASP 6.6.1 for the supercells and the alignment of the band edges, and our DFT code for the host's permittivities, gap in HSE06 and competing phases, with our own scripts for the search, the relaxations and the size correction", "known_error": "As it's run here, against 10 measured levels of interstitials (all in Si or Ge), this method was 0.08 eV off on average, or 7% of the gap (18% at worst), where guessing mid-gap is 27% off. Any that it didn't find in the gap (2) count as at its edge. That passed our mark. The tests of the method as it's run here weren't blind: the calculation, and our rules for which values count, were refined after results on those cases had been seen, though nothing was fitted to them. Formation energies were checked only for 8 interstitial 3d metals in Si, and were 0.43 eV (16%) from measured ones on average, and mostly too low.", "formation_energies": "They are VASP's, all raised by 0.01 eV, which is our DFT code's difference from it on single points at a charge of +1, each with its own elements. That is because VASP's PAW files here are lighter."}, "values": {"host_band_gap_in_HSE06_eV": 2.29, "stable_charges": [1], "further_charges_may_be_stable": true, "transition_levels": [], "formation_energy_with_fermi_level_at_valence_band_top_eV": {"+1": 3.09}, "formation_energy_with_fermi_level_in_mid_gap_eV": 4.23, "growth_for_these_energies": {"favours_the_defect": "most", "chemical_potentials_from_elements_at_0_K_eV": {"K": -0.66}, "in_equilibrium_with": ["solid K₃Ga₁₃ from the Materials Project", "solid GaP from the Materials Project", "solid K₃Al₂P₃ (structure by analogy)", "solid AlP from the Materials Project"]}}, "bader_charges": {"method": "Bader's partition of r²SCAN's density in our DFT code, on VASP's structures and spins, in units of e. They are usually much smaller than formal charges.", "by_the_cell's_charge": {"+1": {"guest": 0.59, "nearest_neighbours": [{"element": "Ga", "count": 3, "mean_charge": 0.86, "in_the_perfect_crystal": 0.92}, {"element": "Al", "count": 1, "mean_charge": 2.14, "in_the_perfect_crystal": 2.21}, {"element": "P", "count": 6, "mean_charge": -1.23, "in_the_perfect_crystal": -1.24}]}, "−1": {"guest": 0.71, "nearest_neighbours": [{"element": "Ga", "count": 3, "mean_charge": 0.68, "in_the_perfect_crystal": 0.92}, {"element": "P", "count": 4, "mean_charge": -1.35, "in_the_perfect_crystal": -1.24}]}}}, "second_code": {"method": "Our DFT code repeated the stable states in r²SCAN as single points on VASP's structures and spins, with its own PAW files and its own energies of the elements. It then searched each for a lower electronic state, with the spin free and the atoms held. The structures, the band edges, any change in a larger supercell and any hydrogen-like estimate are taken from the first calculation, so those aren't checked.", "formation_energy_from_the_elements_in_mid_gap": {"VASP_eV": 3.56, "dft_eV": 3.57, "difference_as_percent": 0.4}, "search_by_charge": {"+1": "It found no state more than 0.05 eV lower.", "−1": "It found no state more than 0.05 eV lower."}}}, "HSE06": {"method": {"name": "HSE06 supercell at one k-point, with the atoms relaxed from where r²SCAN left them after a search in PBEsol, and corrected for its size, with r²SCAN's changes of energy in a larger supercell of 96 atoms", "program": "Our DFT code, after the semilocal runs in VASP 6.6.1, with our own scripts for the search, the relaxations and the size correction", "known_error": "As it's run here, against 9 measured levels of interstitials (all in Si or Ge), this method was 0.13 eV off on average, or 12% of the gap (28% at worst), where guessing mid-gap is 26% off. Any that it didn't find in the gap (2) count as at its edge. That missed our pass mark, since it lacked over a fifth of the levels. It gave no value for 1 more. The tests of the method as it's run here weren't blind: the calculation, and our rules for which values count, were refined after results on those cases had been seen, though nothing was fitted to them."}, "values": {"host_band_gap_eV": 2.29, "stable_charges": [1], "further_charges_may_be_stable": true, "transition_levels": []}}, "DD-RSH-CAM": {"method": {"name": "DD-RSH-CAM supercell at one k-point, with the atoms relaxed from where r²SCAN left them after a search in PBEsol, and corrected for its size, with r²SCAN's changes of energy in a larger supercell of 96 atoms", "program": "Our DFT code, after the semilocal runs in VASP 6.6.1, with our own scripts for the search, the relaxations and the size correction", "known_error": "As it's run here, against 9 measured levels of interstitials (all in Si or Ge), this method was 0.23 eV off on average, or 20% of the gap (54% at worst), and mostly too high, where guessing mid-gap is 26% off. Any that it didn't find in the gap (2) count as at its edge. That missed our pass mark, since it lacked over a fifth of the levels. It gave no value for 1 more. The tests of the method as it's run here weren't blind: the calculation, and our rules for which values count, were refined after results on those cases had been seen, though nothing was fitted to them."}, "values": {"host_band_gap_eV": 2.37, "stable_charges": [1], "further_charges_may_be_stable": true, "transition_levels": []}}}, "agreement": "The functionals r²SCAN, HSE06 and DD-RSH-CAM agree that this defect can turn positive (a donor level), and that it is stable at a charge of +1. A level counts here however deep it is, and needn't dope the crystal. Further charges may be stable in each. These results aren't independent: the hybrids start from r²SCAN's structures and spins, or from each other's, and try no other charge, and r²SCAN takes HSE06's band edges.", "formation_energy_from_the_elements_in_mid_gap": {"about": "The guest comes from its element at 0 K, and any atom that it replaces returns to its own, so no compound limits their chemical potentials. The Fermi level is in the middle of HSE06's gap, and each method has its own lowest charge there. The elements have r²SCAN's structures and magnetic orders in each method, but for weak moments and moves worth under 0.05 eV, and any change that r²SCAN found in a larger supercell is added in each. Unless it's noted otherwise, the r²SCAN and rev-vdW-DF2 values are VASP's, shifted by our DFT code's difference from it on single points in r²SCAN. The HSE06 value comes from the same code and supercells as its levels, with no dispersion forces. The rev-vdW-DF2 value comes from single points in VASP on r²SCAN's structures and spins, at each charge within 0.5 eV of the lowest in r²SCAN. HSE06's and rev-vdW-DF2's formation energies haven't been checked against measurements.", "r²SCAN": {"program": "VASP, shifted towards our DFT code", "charge": 1, "energy_eV": 3.57}, "HSE06": {"program": "our DFT code", "charge": 1, "energy_eV": 3.74, "by_charge_with_fermi_level_at_valence_band_top_eV": {"+1": 2.6}}, "rev-vdW-DF2": {"program": "VASP, shifted towards our DFT code", "charge": 1, "energy_eV": 3.37}, "agreement": {"on_the_sign": "they agree", "spread_eV": 0.37, "spread_as_percent_of_the_mean_size": 10}}, "explaining_quantities": {"about": "These are for the first supercell, and the charges that came out stable, except those whose energy is only an estimate. Each functional relaxes from the last one's structure, and stops once it's predicted to gain under 8 meV more (16 in r²SCAN, after its first step), so distances may be a few hundredths of an Å off its own minimum, or still the last one's. One k-point can split bonds that should be equal, by as much as 6% for a soft centre in a narrow gap, and so a splitting of that size doesn't show a real distortion. A guest's move off its site may be false too. Orbitals are Kohn–Sham ones at the supercell's one k-point, which misses the band edges, and count from that functional's own valence-band top with no correction for the cell's charge, so they aren't transition levels. The nearest atoms needn't all be bonded.", "host_band_edges_on_r²SCAN's_structure_with_the_mean_potentials_aligned": {"r²SCAN": {"valence_band_top_eV": 0.0, "conduction_band_bottom_eV": 1.89}, "HSE06": {"valence_band_top_eV": -0.26, "conduction_band_bottom_eV": 2.03}}, "host_static_permittivity_in_r²SCAN_principal_values": [10.9, 10.9, 10.9], "r²SCAN": {"moments_and_shares": "within VASP's atomic spheres", "by_charge": {"+1": {"nearest_atoms_Å": {"Al": [2.63], "Ga": [2.63, 2.63, 2.63], "P": [2.81, 2.81, 2.82, 2.82, 2.82, 2.83]}, "largest_move_of_a_host_atom_Å": 0.27, "the_cell's_moment_μB": 0, "highest_filled_orbital": {"eV": -0.69, "percent_on_the_guest": 1}, "lowest_empty_orbital": {"eV": 1.91, "percent_on_the_guest": 7}}, "-1": {"is_settled": false, "nearest_atoms_Å": {"P": [2.71, 2.95, 3.02, 3.07], "Ga": [2.77, 3.21, 3.23]}, "largest_move_of_a_host_atom_Å": 1.78, "the_cell's_moment_μB": 0, "highest_filled_orbital": {"eV": 0.95, "percent_on_the_guest": 3}, "lowest_empty_orbital": {"eV": 2.13, "percent_on_the_guest": 1}}}}, "HSE06": {"moments_and_shares": "Hirshfeld's and Voronoi's, in our DFT code", "by_charge": {"+1": {"nearest_atoms_Å": {"Al": [2.63], "Ga": [2.64, 2.64, 2.64], "P": [2.79, 2.8, 2.8, 2.8, 2.81, 2.81]}, "largest_move_of_a_host_atom_Å": 0.28, "the_cell's_moment_μB": 0, "highest_filled_orbital": {"eV": -0.73, "percent_on_the_guest": 0}, "lowest_empty_orbital": {"eV": 2.35, "percent_on_the_guest": 2}}, "-1": {"is_settled": false, "nearest_atoms_Å": {"P": [2.73, 2.95, 3.02, 3.07], "Ga": [2.77, 3.22, 3.24], "Al": [3.38]}, "largest_move_of_a_host_atom_Å": 1.78, "the_cell's_moment_μB": 0, "highest_filled_orbital": {"eV": 1.06, "percent_on_the_guest": 2}, "lowest_empty_orbital": {"eV": 2.55, "percent_on_the_guest": 1}}}}, "DD-RSH-CAM": {"moments_and_shares": "Hirshfeld's and Voronoi's, in our DFT code", "by_charge": {"+1": {"nearest_atoms_Å": {"Al": [2.63], "Ga": [2.64, 2.64, 2.64], "P": [2.79, 2.79, 2.8, 2.8, 2.8, 2.81]}, "largest_move_of_a_host_atom_Å": 0.28, "the_cell's_moment_μB": 0, "highest_filled_orbital": {"eV": -0.71, "percent_on_the_guest": 0}, "lowest_empty_orbital": {"eV": 2.48, "percent_on_the_guest": 2}}, "-1": {"is_settled": false, "nearest_atoms_Å": {"P": [2.73, 2.95, 3.01, 3.06], "Ga": [2.78, 3.22, 3.23], "Al": [3.38]}, "largest_move_of_a_host_atom_Å": 1.78, "the_cell's_moment_μB": 0, "highest_filled_orbital": {"eV": 1.1, "percent_on_the_guest": 2}, "lowest_empty_orbital": {"eV": 2.67, "percent_on_the_guest": 1}}}}}, "structure": {"host": {"relaxed_in": "r²SCAN", "relaxed_by": "our DFT code", "cell": {"a": 5.459}, "sites": [["Ga", "3c", 0, 0.5, 0.5], ["Al", "1a", 0, 0, 0], ["P", "4e", 0.25, 0.25, 0.25]], "starting_structure": "an ordered model of a disordered alloy, made by putting other elements into a structure from the Materials Project or the Crystallography Open Database and relaxing it with the learned potential PET-OMat"}, "defect_in_r²SCAN": {"supercell_vectors_Å": [[-5.459, -5.459, 5.459], [-5.459, 5.459, 5.459], [-5.459, 0.0, -10.919]], "the_16_nearest_atoms_from_the_guest_by_charge_Å": {"+1": [["Al", 1.51, -1.52, -1.51], ["Ga", -1.51, -1.54, 1.5], ["Ga", 1.54, 1.5, 1.51], ["Ga", -1.51, 1.5, -1.54], ["P", 0.0, 2.81, -0.01], ["P", 0.03, -0.03, 2.81], ["P", -2.82, -0.03, -0.03], ["P", -0.01, -0.03, -2.82], ["P", 2.82, -0.03, 0.01], ["P", 0.01, -2.83, -0.02], ["Ga", -1.34, 1.34, 4.12], ["Ga", -4.14, 1.35, 1.32], ["Ga", 1.35, 1.33, -4.14], ["P", -2.64, 2.63, 2.62], ["Ga", -1.35, 4.14, 1.35], ["P", 2.65, 2.61, -2.64]], "-1, not settled": [["P", 1.65, -1.58, -1.45], ["Ga", -1.5, 1.57, 1.73], ["P", -1.99, 2.05, -0.73], ["P", -1.9, -0.91, 2.16], ["P", 0.95, 1.96, 2.17], ["Ga", -0.47, -2.33, -2.15], ["Ga", 2.38, 0.55, -2.12], ["Al", 2.4, -2.29, 0.65], ["Ga", -3.24, 0.55, -2.01], ["Ga", -0.52, 3.27, -2.02], ["P", -1.84, -0.82, -3.37], ["P", 0.87, 1.89, -3.36], ["Al", -3.21, -2.22, 0.75], ["Al", 2.26, 3.26, 0.75], ["P", -1.83, -3.55, -0.66], ["Ga", -0.47, -2.22, 3.45]]}}}, "notes": {"on all the methods": ["Charges from +1 to −1 were calculated, in a supercell of 48 atoms whose images lie 9.5 Å apart. There, at one mean-value k-point, away from Γ, VASP relaxed 92 defect structures with PBEsol, and then, with r²SCAN, the best at each charge that the defect held. A relaxation stops, often at its first step in the second functional, once it is predicted to gain under 4 meV more in the first or 8 meV in the second (16 after its first step), and that gain is counted. One that runs out of steps may have up to 50 meV left. The size correction (after Kumagai and Oba) uses a static permittivity of 10.9. Of the structures in PBEsol, 72 began from random places, at charges of +1, 0 and −1, and 13 of these came to no usable end. An earlier best structure at each such charge was also relaxed further in PBEsol, towards a tolerance of 0.2 meV. Where PBEsol left other forms near the best there, the lowest few were relaxed in r²SCAN too. Last, two in PBEsol began from the best structure of a nearby charge. That stage, with its finds carried to nearby charges, lowered the first supercell's own state by 0.83 eV at −1.", "At a charge of −1 the defect has more electrons than its kind usually holds. The extra electrons may be trapped on the host's atoms beside it, and no run shows whether they would be lower if trapped far away.", "Only its likeliest places and some random ones were calculated, so a lower one may have been missed.", "A guest that takes a host atom's site, and leaves that atom between the others, can count as this defect too, but the search often misses such forms. The values aren't compared with those of the two as separate defects, which may cost less.", "Only the nearest neighbours are listed, so longer bonds may be left out.", "Every value leaves out spin–orbit coupling, which in r²SCAN narrows the host's gap by 0.02 eV (1%).", "The host was relaxed with its symmetry kept. On a coarser k-mesh that both codes took, VASP's gap with the supercell's PAW files differs from our DFT code's in HSE06 by +0.000 eV (+0.0%), and in DD-RSH-CAM by +0.007 eV (+0.3%).", "DD-RSH-CAM's share of exact exchange comes from the electronic permittivity in r²SCAN, and wasn't made self-consistent. Fitted to the screening in the random-phase approximation on r²SCAN's bands, its inverse range is 1.25 Å⁻¹.", "The search can still miss a lower structure. In 91 settled defects of a random sample, twelve further random starting structures at each charge that they held lowered the least energy at some Fermi level by over 0.1 eV in 11, in r²SCAN's first supercell. The median of those falls was 0.4 eV (17% of the gap), and the largest 1.9 eV. Counting unstable charges too, 27 of 424 states fell by over 0.1 eV. This record's search had one more round than was tested there, and how often that still misses a structure wasn't measured.", "To scale any error here, 0.1 eV is 4.4% of this crystal's gap in HSE06. The tests and other runs of ours that the methods' notes cite mostly used earlier builds of the programs."], "on r²SCAN": ["Aligned by the mean electrostatic potential, HSE06's valence-band top lies 0.26 eV below r²SCAN's, and its conduction-band bottom 0.14 eV above r²SCAN's, whose gap is 1.89 eV with the supercell's settings. Unless it is said below, a deep level stays put while those edges move, so its depth changes by that edge's shift.", "With r²SCAN, VASP also relaxed the states that are stable or nearly so in a larger supercell, of 96 atoms whose images lie 13.4 Å apart, and corrected them likewise. That changed their energies by +0.04 eV at +1, +0.18 eV at 0 and −0.06 eV at −1. The results include those changes, while the structures are the first cell's. Any other charge takes the change of the nearest one that was repeated. Counting from the valence-band top, the first cell alone gave (+1/−1) at 1.88 eV. Not all of that is settled.", "At a charge of +1, it has 3 Ga at 2.63 Å, 1 Al at 2.63 Å and 6 P at 2.82 Å. At a charge of −1, it has 4 P at 2.71 to 3.07 Å and 3 Ga at 2.77 to 3.23 Å, and one Ga atom has moved 1.8 Å away from it.", "These energies put the crystal 3 meV per atom above its competing phases of other formulas, which is within the functional's error, so it is taken as level with them, which narrows the chemical potentials' range or fixes them. From its element at 0 K, whatever else that would form, it costs 0.66 eV less.", "A charge more negative than 0 would be unusual for this defect, and isn't counted. Whether a charge more negative than +1 is stable isn't known, since that turns on an energy that this method can't give.", "These numbers aren't settled, and are only for information. With the Fermi level at the valence-band top, the formation energy came out at 6.75 eV at a charge of −1. Counted from the valence-band top, the runs put the level (+1/−1) at 1.83 eV.", "The chemical potentials rest on energies at 0 K in r²SCAN, by our DFT code, of the elements, the host and any competing phases, each relaxed within its symmetry and searched for lower magnetic states in small cells. Those phases were picked from lists of known and predicted crystals by earlier calculations and learned potentials' estimates, so one may have been missed. Unmeasured cells that seem to be only the host with a little of the guest weren't counted.", "The potentials depend on a compound of which our lists have no measured structure. If it isn't really so stable, the defect would usually cost less."], "on HSE06": ["Our DFT code then relaxed the perfect cell and three of the defect's structures in HSE06, on the same lattice. The perfect cell's atoms hardly moved. The valence-band top and the gap of 2.29 eV are HSE06's by our DFT code for the crystal's own cell, whose atoms were relaxed likewise, but on a k-mesh and with its symmetry kept. That hardly changed the gap.", "The study in r²SCAN has these doubts. A charge more negative than 0 would be unusual for this defect, and isn't counted. Whether a charge more negative than +1 is stable isn't known, since that turns on an energy that this method can't give. The hybrid started only from its structures, so a level beside a charge of −1 isn't settled here either.", "At each structure's end our DFT code searched for a lower electronic state, with the net spin free. The atoms were held in that search, so it can miss a state that is lower only once they have moved. For the states that count it found none more than 0.03 eV lower.", "With r²SCAN, VASP also relaxed the states that are stable or nearly so in a larger supercell, of 96 atoms whose images lie 13.4 Å apart, and corrected them likewise. That changed their energies by +0.04 eV at +1, +0.18 eV at 0 and −0.06 eV at −1. HSE06 wasn't run in that cell, and its energies at those charges are given the same changes. Any other charge takes the change of the nearest one that was repeated.", "As the Fermi level rises through the gap, the defect's charge seems to go from +1 to −1. (+1/−1) isn't settled, and came out 1.84 eV above the valence-band top and 0.45 eV below the conduction-band bottom. It takes more than one electron at once (negative U), and there the charge 0 lies 0.39 eV higher.", "Counting from the valence-band top, the study from r²SCAN's energies, in the same gap, has (+1/−1) at 1.83 eV. Not all of that study's levels are settled.", "At a charge of +1, it has 1 Al at 2.63 Å, 3 Ga at 2.64 Å and 6 P at 2.80 Å. At a charge of −1, it has 4 P at 2.73 to 3.07 Å and 3 Ga at 2.77 to 3.24 Å, and one Ga atom has moved 1.8 Å away from it.", "The defect's own relaxation in HSE06 gained 0.01 eV at +1, 0.02 eV at 0 and 0.01 eV at −1.", "The following capture's numbers are only for information, and aren't settled, since one of its two states isn't counted as stable. At a charge of −1 the defect can capture a hole from the valence-band top, which frees 1.45 eV. The atoms then rearrange, by 21.2 amu^½ Å in mass-weighted distance, and give 0.39 eV to phonons, so the emission peaks at 1.07 eV. Of that relaxation, 0.03 eV is the correction for the cell's size, mostly for the ions' polarisation beyond it. The motion and its forces are only those within the cell. An atom moves by 1.5 Å or more, even to the nearest copy of the final structure. Any error in HSE06's gap passes into these energies. So this capture's relaxation probably includes a step from one well to another, which one pair of parabolas doesn't describe, and no phonon energy, Huang–Rhys factor, barrier or width is given. This capture is at the level (0/−1), 1.45 eV above the valence-band top and 0.83 eV below the conduction-band bottom. That isn't among the levels above, since the state at a charge of 0 misses being stable by 0.39 eV where it comes nearest. In that state, with one unpaired electron, it has 1 Al at 2.63 Å, 3 Ga at 2.64 Å and 6 P at 2.80 Å."], "on DD-RSH-CAM": ["Our DFT code then relaxed the perfect cell and three of the defect's structures in DD-RSH-CAM, on the same lattice. The perfect cell's atoms moved by up to 0.01 Å, which gained 0.01 eV, and the defect's structures were given the same moves beforehand. The valence-band top and the gap of 2.38 eV are DD-RSH-CAM's by our DFT code for the crystal's own cell, whose atoms were relaxed likewise, but on a k-mesh and with its symmetry kept. That widened the gap by 0.01 eV. DD-RSH-CAM's share of exact exchange falls from 100% at short range to 11% at long range, which is the inverse of the crystal's electronic permittivity, and is half way between at 0.4 Å.", "The study in r²SCAN has these doubts. A charge more negative than 0 would be unusual for this defect, and isn't counted. Whether a charge more negative than +1 is stable isn't known, since that turns on an energy that this method can't give. The hybrid started only from its structures, so a level beside a charge of −1 isn't settled here either.", "At each structure's end our DFT code searched for a lower electronic state, with the net spin free. The atoms were held in that search, so it can miss a state that is lower only once they have moved. For the states that count it found none more than 0.03 eV lower.", "With r²SCAN, VASP also relaxed the states that are stable or nearly so in a larger supercell, of 96 atoms whose images lie 13.4 Å apart, and corrected them likewise. That changed their energies by +0.04 eV at +1, +0.18 eV at 0 and −0.06 eV at −1. DD-RSH-CAM wasn't run in that cell, and its energies at those charges are given the same changes. Any other charge takes the change of the nearest one that was repeated.", "As the Fermi level rises through the gap, the defect's charge seems to go from +1 to −1. (+1/−1) isn't settled, and came out 1.94 eV above the valence-band top and 0.44 eV below the conduction-band bottom. It takes more than one electron at once (negative U), and there the charge 0 lies 0.33 eV higher.", "Counting from the valence-band top, the study from r²SCAN's energies, in HSE06's gap of 2.3 eV, has (+1/−1) at 1.83 eV. That puts (+1/−1) 0.45 eV below HSE06's conduction-band bottom. Not all of that study's levels are settled.", "At a charge of +1, it has 1 Al at 2.63 Å, 3 Ga at 2.64 Å and 6 P at 2.80 Å. At a charge of −1, it has 4 P at 2.73 to 3.06 Å and 3 Ga at 2.78 to 3.23 Å, and one Ga atom has moved 1.8 Å away from it.", "The defect's own relaxation in DD-RSH-CAM gained 0.02 eV at +1, 0.03 eV at 0 and 0.01 eV at −1.", "The following capture's numbers are only for information, and aren't settled, since one of its two states isn't counted as stable. At a charge of −1 the defect can capture a hole from the valence-band top, which frees 1.60 eV. Its luminescence isn't settled, since a carrier has a wide orbital, which in so small a cell gains too much by exchange with itself, so these numbers are only for information. The atoms then rearrange, by 21.3 amu^½ Å in mass-weighted distance, and give 0.42 eV to phonons, so the emission peaks at 1.18 eV. Of that relaxation, 0.03 eV is the correction for the cell's size, mostly for the ions' polarisation beyond it. The motion and its forces are only those within the cell. An atom moves by 1.5 Å or more, even to the nearest copy of the final structure. Any error in DD-RSH-CAM's gap passes into these energies. So this capture's relaxation probably includes a step from one well to another, which one pair of parabolas doesn't describe, and no phonon energy, Huang–Rhys factor, barrier or width is given. This capture is at the level (0/−1), 1.60 eV above the valence-band top and 0.77 eV below the conduction-band bottom. That isn't among the levels above, since the state at a charge of 0 misses being stable by 0.33 eV where it comes nearest. In that state, with one unpaired electron, it has 1 Al at 2.63 Å, 3 Ga at 2.64 Å and 6 P at 2.80 Å."]}, "run_times": ["HSE06 single point, with a search for lower states, in our DFT code, 2 runs (48 to 49 atoms): 96 to 124 s each on 8 vCPUs (AMD EPYC).", "HSE06 relaxation, with a search for lower states, in our DFT code, 5 runs (48 to 49 atoms): 35 to 204 s each on 8 vCPUs (AMD EPYC).", "HSE06 band edges of the host in our DFT code (8 atoms): 6 s on 16 vCPUs (AMD EPYC).", "HSE06 relaxation of the host's own cell in our DFT code (8 atoms): 9 s on 8 vCPUs (AMD EPYC).", "HSE06 band edges of the host in our DFT code (8 atoms): 7 s on 8 vCPUs (AMD EPYC).", "DD-RSH-CAM single point, with a search for lower states, in our DFT code, 2 runs (48 to 49 atoms): 88 to 704 s each on 8 vCPUs (AMD EPYC, Intel Xeon).", "DD-RSH-CAM relaxation, with a search for lower states, in our DFT code, 5 runs (48 to 49 atoms): 55 to 587 s each on 8 vCPUs (AMD EPYC, Intel Xeon).", "DD-RSH-CAM band edges of the host in our DFT code (8 atoms): 7 s on 16 vCPUs (AMD EPYC).", "DD-RSH-CAM relaxation of the host's own cell in our DFT code (8 atoms): 35 s on 8 vCPUs (Intel Xeon).", "DD-RSH-CAM band edges of the host in our DFT code (8 atoms): 15 s on 8 vCPUs (AMD EPYC).", "HSE06 single point of a reference in our DFT code (1 atoms): 9 s on 8 vCPUs (AMD EPYC).", "r²SCAN single point, with a search for lower states, in our DFT code, 3 runs (48 to 49 atoms): 28 to 89 s each on 8 vCPUs (AMD EPYC, Intel Xeon).", "r²SCAN single point of a reference in our DFT code (1 atoms): 6 s on 8 vCPUs (AMD EPYC)."]}